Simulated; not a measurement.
{"formula": "Tl2Cd2(SO4)3", "space_group": "P2_13", "property": "relaxed structure and ground state", "method": {"name": "vdW-DF-cx", "program": "VASP 6.6.1", "in_general": "The crystal is relaxed with density functional theory in VASP, a plane-wave PAW code, using vdW-DF-cx, a nonlocal van der Waals functional, with spin. DFT starts from a learned potential's guess (PET-MAD or PET-OMat) where that lies near the starting structure, and from the starting structure too where the guess goes far. A few collinear magnetic orders are tried wherever a moment survives, and the relaxation keeps the starting symmetry unless such an order lowers it. All this is at 0 K, for perfectly ordered crystals, without zero-point energy, spin–orbit coupling or a Hubbard U. VASP gives the energies, forces and stresses, and our own optimiser moves the atoms and the cell, with the stress corrected for the finite cutoff.", "caveats": ["Spin–orbit coupling, which is left out, may narrow this gap. In our tests on 202 insulators with thallium, pooled over methods from PBE and r²SCAN to hybrids and G₀W₀, it took 0.15 eV off the gap in the median, and up to 1.0."]}, "structure": {"cell": {"a": 10.317}, "sites": [["Tl", "4a", 0.0597, 0.0597, 0.0597], ["Tl", "4a", 0.82, 0.82, 0.82], ["Cd", "4a", 0.338, 0.338, 0.338], ["Cd", "4a", 0.5821, 0.5821, 0.5821], ["S", "12b", 0.0143, 0.2295, 0.3785], ["O", "12b", 0.0264, 0.595, 0.16], ["O", "12b", -0.0037, 0.0509, 0.767], ["O", "12b", 0.03, 0.8226, 0.222], ["O", "12b", 0.1017, 0.8438, 0.7322]], "relaxed_in": "vdW-DF-cx", "starting_structure": "a measured one from the Crystallography Open Database", "before_relaxation": {"space_group": "P2_13", "cell": {"a": 10.421}, "sites": [["Tl", "4a", 0.0518, 0.0518, 0.0518], ["Tl", "4a", 0.8175, 0.8175, 0.8175], ["Cd", "4a", 0.3322, 0.3322, 0.3322], ["Cd", "4a", 0.5896, 0.5896, 0.5896], ["S", "12b", 0.0141, 0.2222, 0.3758], ["O", "12b", 0.0001, 0.5958, 0.1732], ["O", "12b", 0.0121, 0.061, 0.741], ["O", "12b", 0.038, 0.8161, 0.218], ["O", "12b", 0.0981, 0.8553, 0.747]]}}, "values": {"volume_Å3_per_atom": 14.45, "density_g_per_cm3": 5.57, "formation_energy_eV_per_atom": -1.373, "band_gap_eV": 4.42, "least_direct_gap_eV": 4.47, "magnetic_order": "none"}, "measured": ["Measured at 295 K: a = 10.421 Å (Guelylah et al., Acta Crystallographica C, 1996; COD 2005699). The relaxed volume is 3.0% smaller. In the measured cell, the relaxed fractional coordinates put every atom within 0.34 Å of its measured place."], "notes_on_the_results": {"notes": ["Relaxed Tl₂Cd₂(SO₄)₃: space group P2_13, 76 atoms in the primitive cell, 14.45 Å³ per atom, 5.57 g/cm³", "Neighbours: Tl1 has 9 O (3 at 2.98, 3 at 3.05 and 3 at 3.09 Å) [3 more O at 3.65 Å]. Tl2 has 15 O at 3.05 to 3.48 Å. Cd1 has 6 O (3 at 2.26 and 3 at 2.27 Å) [CdO₆ octahedron, angles 79 to 103°]. Cd2 has 6 O (3 at 2.29 and 3 at 2.31 Å) [CdO₆ octahedron, angles 85 to 95°]. S has 4 O at 1.48 to 1.51 Å. O1 has 1 S at 1.50 Å, 1 Cd at 2.29 Å (S–O–Cd 120°) and 2 Tl at 3.05 and 3.16 Å. O2 has 1 S at 1.51 Å, 1 Cd at 2.27 Å (S–O–Cd 136°) and 3 Tl (1 at 3.05, 1 at 3.09 and 1 at 3.48 Å). O3 has 1 S at 1.49 Å, 1 Cd at 2.31 Å (S–O–Cd 163°) and 2 Tl at 2.98 and 3.36 Å. O4 has 1 S at 1.48 Å, 1 Cd at 2.26 Å (S–O–Cd 143°) and 1 Tl at 3.05 Å. The shortest Tl–S distance is 3.54 Å and Tl–Cd 3.89 Å.", "Formation energy: −1.373 eV per atom, from hcp Tl (space group P6_3/mmc), hcp Cd (space group P6_3/mmc), orthorhombic S₈ (space group Fddd) and O₂ molecules.", "Magnetism: no moments survive from a start with parallel spins.", "Band gap (vdW-DF-cx): 4.42 eV, indirect, from X to a point near k = (0.44, 0.44, 0.44). The least direct gap is 4.47 eV, at a point near k = (0.27, 0.27, 0.27). Spin–orbit coupling, which is left out, may narrow this gap. In our tests on 202 insulators with thallium, pooled over methods from PBE and r²SCAN to hybrids and G₀W₀, it took 0.15 eV off the gap in the median, and up to 1.0. Here k is in the reciprocal axes of the conventional cell."]}, "run_times": {"this_calculation": ["The learned potential PET-MAD, first guess at the structure, which DFT may not use (76 atoms): 19 s on 4 vCPUs (AMD EPYC).", "VASP, vdW-DF-cx single point (76 atoms, 4 k-points, spin-polarised, light settings): 6.7 min on 32 vCPUs (Intel Xeon).", "The learned potential PET-OMat, finite-difference Hessian to precondition DFT's relaxation, 2 runs (76 atoms): 15 to 22 s each on 4 vCPUs (AMD EPYC).", "VASP, vdW-DF-cx relaxation, 2 runs (76 atoms): 18 min (3×3×3 k-mesh, 3 steps) and 65 min (4 k-points, 13 steps) on 32 vCPUs (AMD EPYC).", "VASP, vdW-DF-cx single point with band energies (76 atoms, 3×3×3 k-mesh, bands at 62 k-points): 76 min on 32 vCPUs (AMD EPYC).", "Together these used 89 vCPU-hours."]}}